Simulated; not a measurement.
{"material": "amorphous Mg₀.₈Ti₀.₂O₁.₀₃N₀.₁₁ on InP", "family": "amorphous insulators on silicon, germanium and other cubic channels", "design": {"channel": "InP", "host": "Mg", "guest": "Ti", "share": 0.2, "nitrogen": 0.1}, "what": "one periodic stack of amorphous Mg₀.₈Ti₀.₂O₁.₀₃N₀.₁₁ and InP(001), with two interfaces", "formula": "In48Mg64Ti16N10O93P40", "method": "A stack is periodic, with two abrupt interfaces on InP(001), and has no native oxide, interlayer, hydrogen or fixed charge. Both of the channel's faces end in In. The insulator has just enough extra anions to take the electrons of the faces' cut bonds. The insulator was melted and quenched between the faces by the learned potential PET-MAD, with every mass set to 25 u, under restraints that keep the channel whole, its back bonds free of anions, the anions apart and the film unpolarised. Then r²SCAN relaxed it for up to about eight steps at one k-point, with the channel's inner planes held, and lined up the two sides by the potentials at their atoms. The insulator's edges are medians over 6 cells of the glass alone, which PET-MAD quenched and r²SCAN relaxed. They are from PBE0 with 1/ε∞ of exact exchange, in one snapshot of PET-MAD's zero-point and 300 K vibrations. The channel's edges are HSE06's at r²SCAN's lattice, with the valence edge raised as spin–orbit coupling raises r²SCAN's. The code is our DFT code, but for the channel's lattice and spin–orbit shift and the glass's ε∞, which are VASP's.", "check_against_measurements": {"summary": "This method failed its check, against internal photoemission from one group on 12 channels and photoemission from seven groups on silicon. Between channels, a change in the insulator's conduction edge over the channel's valence edge was 0.68 eV off (root mean square), where 0.5 was allowed and predicting no change gives 0.70. A change of insulator was 0.69 eV off for electrons, against 0.64, and 0.87 for holes, against 0.92. Without silica, both were about twice as far off as predicting no change. Against internal photoemission, the conduction edges of insulators other than silica lay 0.5 eV too low on silicon, on average, and 0.5 eV too high on germanium. Barriers for holes were 0.7 eV too high on average, and Al₂O₃'s and HfO₂'s on silicon 0.9 to 2.3 eV too high. Nine of the alloy channels weren't compared, SiGe among them. The channel's gap, which the barrier for electrons subtracts, is unchecked, as are the density, the permittivity and the bonds.", "properties": {}}, "caveats": ["The potential feels no long-range field, and it sets where the ions near the interface end up, and so the interface's dipole. Melting eight pairs again in r²SCAN moved their mean barriers by up to 0.7 eV, and the standard errors leave that out.", "A stack has a gap if r²SCAN gives it over 0.3 eV at its one k-point. The others are averaged in, and the mean is unsound if they are the majority.", "By our own rule, a cell is partly crystallised if its cations' strongest Bragg peak is over half a perfect crystal's. Glassy ones have 0.15 to 0.4 of it, and some lie between.", "The hybrid's gaps of these glasses can miss those of real films by about 2 eV either way. Silica's is 9.9 eV against a measured 8.9 (Afanas'ev and Stesmans, 2000)."], "this_stack": {"electron_barrier_ev": 2.314, "hole_barrier_ev": 1.666, "r2scan_gap_at_one_k_point_ev": 1.594}, "mean_of_all_stacks": {"electron_barrier_ev": 2.229, "hole_barrier_ev": 1.75, "percent_with_a_gap": 100.0}, "partly_crystallised": false, "strongest_bragg_peak_of_the_cations": 0.219, "mean_atom_of_the_channel_faces": {"bonds_to_insulator_anions": 2.125, "bonds_to_insulator_cations": 0.562, "bonds_along_the_face": 0.0, "share_with_under_four_bonds": 0.0}, "largest_force_left_ev_angstrom": 0.103, "quench_ps": 14.4, "structure_from_learned_potential": {"lattice_angstrom": [[11.81, 0.0, 0.0], [0.0, 11.81, 0.0], [0.0, 0.0, 33.459]], "sites_fractional": [["In", 0.0139, 0.013, 0.4553], ["In", 0.2273, 0.2487, 0.4473], ["In", 0.0299, 0.5358, 0.4445], ["In", 0.2501, 0.744, 0.4457], ["In", 0.5042, 0.0285, 0.4343], ["In", 0.7532, 0.2594, 0.4337], ["In", 0.5401, 0.544, 0.4428], ["In", 0.7696, 0.7654, 0.4441], ["P", 0.1312, 0.3901, 0.4007], ["P", 0.362, 0.1436, 0.3965], ["P", 0.1297, 0.8825, 0.4015], ["P", 0.3853, 0.6348, 0.3998], ["P", 0.6283, 0.3924, 0.3942], ["P", 0.8893, 0.1246, 0.401], ["P", 0.6311, 0.8823, 0.3995], ["P", 0.8876, 0.6359, 0.3983], ["In", 0.006, 0.2562, 0.3548], ["In", 0.2499, 0.0014, 0.3536], ["In", 0.0101, 0.7606, 0.3535], ["In", 0.2597, 0.5066, 0.3539], ["In", 0.5028, 0.2582, 0.3529], ["In", 0.757, 0.0055, 0.3542], ["In", 0.5064, 0.7582, 0.3534], ["In", 0.7608, 0.5106, 0.3524], ["P", 0.125, 0.125, 0.3088], ["P", 0.375, 0.375, 0.3088], ["P", 0.125, 0.625, 0.3088], ["P", 0.375, 0.875, 0.3088], ["P", 0.625, 0.125, 0.3088], ["P", 0.875, 0.375, 0.3088], ["P", 0.625, 0.625, 0.3088], ["P", 0.875, 0.875, 0.3088], ["In", 0.0, 0.0, 0.2647], ["In", 0.25, 0.25, 0.2647], ["In", 0.0, 0.5, 0.2647], ["In", 0.25, 0.75, 0.2647], ["In", 0.5, 0.0, 0.2647], ["In", 0.75, 0.25, 0.2647], ["In", 0.5, 0.5, 0.2647], ["In", 0.75, 0.75, 0.2647], ["P", 0.125, 0.375, 0.2206], ["P", 0.375, 0.125, 0.2206], ["P", 0.125, 0.875, 0.2206], ["P", 0.375, 0.625, 0.2206], ["P", 0.625, 0.375, 0.2206], ["P", 0.875, 0.125, 0.2206], ["P", 0.625, 0.875, 0.2206], ["P", 0.875, 0.625, 0.2206], ["In", 0.0, 0.25, 0.1765], ["In", 0.25, 0.0, 0.1765], ["In", 0.0, 0.75, 0.1765], ["In", 0.25, 0.5, 0.1765], ["In", 0.5, 0.25, 0.1765], ["In", 0.75, 0.0, 0.1765], ["In", 0.5, 0.75, 0.1765], ["In", 0.75, 0.5, 0.1765], ["P", 0.125, 0.125, 0.1324], ["P", 0.375, 0.375, 0.1324], ["P", 0.125, 0.625, 0.1324], ["P", 0.375, 0.875, 0.1324], ["P", 0.625, 0.125, 0.1324], ["P", 0.875, 0.375, 0.1324], ["P", 0.625, 0.625, 0.1324], ["P", 0.875, 0.875, 0.1324], ["In", 0.9975, 1.0, 0.0896], ["In", 0.2522, 0.2523, 0.089], ["In", 0.0106, 0.4918, 0.0884], ["In", 0.2587, 0.7406, 0.0879], ["In", 0.5044, 0.9982, 0.088], ["In", 0.7521, 0.2491, 0.0875], ["In", 0.5104, 0.4973, 0.0843], ["In", 0.7468, 0.7501, 0.0862], ["P", 0.1455, 0.3786, 0.0407], ["P", 0.3809, 0.1317, 0.0449], ["P", 0.1302, 0.8757, 0.048], ["P", 0.3875, 0.6286, 0.0383], ["P", 0.6483, 0.3762, 0.0374], ["P", 0.8763, 0.1211, 0.0442], ["P", 0.6314, 0.8859, 0.0407], ["P", 0.8775, 0.6099, 0.0468], ["In", 0.0118, 0.2439, 0.0048], ["In", 0.2334, 0.0226, 0.006], ["In", 0.0025, 0.7479, 0.011], ["In", 0.2944, 0.4792, 0.992], ["In", 0.527, 0.2299, 0.0004], ["In", 0.7728, 0.9998, 0.9911], ["In", 0.4707, 0.8003, 0.998], ["In", 0.8027, 0.4823, 0.9891], ["O", 0.4379, 0.3693, 0.9695], ["O", 0.0151, 0.7307, 0.7319], ["O", 0.4077, 0.6167, 0.8388], ["Mg", 0.4927, 0.8597, 0.524], ["Mg", 0.6218, 0.0832, 0.5083], ["O", 0.4662, 0.4374, 0.4829], ["O", 0.637, 0.7289, 0.6922], ["Mg", 0.4518, 0.3869, 0.7034], ["Mg", 0.2722, 0.2804, 0.6258], ["Ti", 0.5589, 0.85, 0.6044], ["Ti", 0.2393, 0.4432, 0.7736], ["Mg", 0.16, 0.1084, 0.8687], ["Mg", 0.8469, 0.9562, 0.6428], ["Mg", 0.5526, 0.9702, 0.9257], ["N", 0.6703, 0.2091, 0.7881], ["O", 0.559, 0.2227, 0.5349], ["Mg", 0.0863, 0.1007, 0.7563], ["O", 0.8966, 0.3576, 0.6326], ["Mg", 0.7948, 0.1362, 0.7378], ["O", 0.8624, 0.8359, 0.9813], ["Ti", 0.2257, 0.6922, 0.5284], ["Mg", 0.2612, 0.3679, 0.8569], ["Mg", 0.9601, 0.9274, 0.8062], ["Mg", 0.1614, 0.0417, 0.6634], ["Mg", 0.2798, 0.8252, 0.6502], ["Mg", 0.1459, 0.378, 0.6857], ["Mg", 0.4866, 0.6857, 0.6632], ["O", 0.9421, 0.5948, 0.8114], ["Mg", 0.6787, 0.0676, 0.8282], ["O", 0.8667, 0.8013, 0.8938], ["O", 0.6404, 0.241, 0.6061], ["Mg", 0.7664, 0.2538, 0.6413], ["O", 0.0083, 0.3096, 0.7067], ["Mg", 0.6219, 0.6784, 0.9183], ["O", 0.3358, 0.8421, 0.8163], ["O", 0.9342, 0.1653, 0.7695], ["O", 0.7251, 0.3517, 0.4881], ["Mg", 0.1924, 0.843, 0.8537], ["O", 0.9128, 0.3487, 0.9683], ["O", 0.1743, 0.8817, 0.6935], ["Ti", 0.0275, 0.882, 0.7057], ["Mg", 0.2866, 0.9505, 0.4999], ["Mg", 0.7219, 0.8392, 0.7302], ["Mg", 0.4321, 0.7713, 0.8613], ["Mg", 0.6636, 0.6403, 0.5716], ["Mg", 0.3479, 0.6889, 0.7912], ["N", 0.4922, 0.9637, 0.5777], ["O", 0.8507, 0.0493, 0.9361], ["Mg", 0.5615, 0.3049, 0.4839], ["Mg", 0.9839, 0.1936, 0.6624], ["Mg", 0.9994, 0.5764, 0.5337], ["O", 0.2873, 0.207, 0.8717], ["Mg", 0.067, 0.6765, 0.7844], ["O", 0.6869, 0.0052, 0.7199], ["Ti", 0.4246, 0.1401, 0.8711], ["N", 0.8552, 0.5722, 0.6768], ["N", 0.6092, 0.74, 0.8597], ["Ti", 0.7708, 0.6987, 0.6643], ["O", 0.0911, 0.0888, 0.8164], ["O", 0.4609, 0.4287, 0.5751], ["O", 0.5492, 0.8102, 0.9431], ["Mg", 0.5803, 0.0832, 0.757], ["O", 0.9393, 0.4673, 0.4942], ["Mg", 0.8069, 0.9566, 0.8884], ["O", 0.1225, 0.7712, 0.5604], ["Mg", 0.0103, 0.4636, 0.8395], ["Mg", 0.4842, 0.2877, 0.7877], ["Mg", 0.4292, 0.959, 0.7956], ["O", 0.0112, 0.5431, 0.5901], ["O", 0.4453, 0.9972, 0.7376], ["Mg", 0.7965, 0.8573, 0.5412], ["O", 0.0576, 0.8009, 0.8251], ["Mg", 0.9609, 0.3077, 0.5109], ["Mg", 0.546, 0.9652, 0.6807], ["O", 0.3746, 0.2019, 0.5876], ["O", 0.8512, 0.1199, 0.6226], ["O", 0.3417, 0.9107, 0.9767], ["O", 0.1059, 0.3872, 0.7873], ["O", 0.7418, 0.489, 0.5607], ["O", 0.9908, 0.0164, 0.6747], ["Ti", 0.3693, 0.1136, 0.7127], ["Mg", 0.7091, 0.3176, 0.5504], ["Mg", 0.3971, 0.5698, 0.5996], ["Mg", 0.7466, 0.3207, 0.8323], ["N", 0.1197, 0.6496, 0.4846], ["Mg", 0.292, 0.5879, 0.887], ["O", 0.8549, 0.2306, 0.5476], ["Mg", 0.0213, 0.0526, 0.9289], ["O", 0.1398, 0.2011, 0.6438], ["Mg", 0.7733, 0.5081, 0.5014], ["O", 0.2912, 0.7607, 0.8927], ["Mg", 0.2904, 0.9018, 0.9222], ["O", 0.4549, 0.1212, 0.8178], ["Mg", 0.6342, 0.0696, 0.5922], ["Mg", 0.0746, 0.5366, 0.9193], ["O", 0.0913, 0.3102, 0.5502], ["O", 0.6372, 0.7975, 0.5503], ["Ti", 0.9977, 0.6421, 0.6876], ["O", 0.2248, 0.5413, 0.9428], ["O", 0.9002, 0.7106, 0.5355], ["O", 0.6171, 0.1032, 0.966], ["O", 0.4606, 0.2289, 0.7322], ["O", 0.5523, 0.4391, 0.755], ["Ti", 0.1489, 0.1789, 0.5298], ["Mg", 0.3561, 0.0364, 0.6047], ["O", 0.4175, 0.6599, 0.7377], ["O", 0.8514, 0.8242, 0.685], ["Mg", 0.5684, 0.5707, 0.8429], ["O", 0.1896, 0.4203, 0.6291], ["N", 0.6601, 0.6799, 0.7718], ["Mg", 0.8717, 0.4022, 0.6939], ["O", 0.9048, 0.9126, 0.5864], ["O", 0.1587, 0.4986, 0.8647], ["O", 0.0134, 0.9513, 0.7523], ["Ti", 0.6658, 0.7953, 0.8127], ["O", 0.2555, 0.0596, 0.543], ["Ti", 0.9562, 0.1638, 0.8294], ["O", 0.5265, 0.6761, 0.6046], ["O", 0.4082, 0.078, 0.6624], ["Mg", 0.4034, 0.1446, 0.5311], ["O", 0.2213, 0.9517, 0.6176], ["Ti", 0.4911, 0.2992, 0.6013], ["O", 0.2175, 0.1139, 0.7203], ["O", 0.6651, 0.9446, 0.6326], ["O", 0.0146, 0.1806, 0.8859], ["Ti", 0.4911, 0.3903, 0.9164], ["O", 0.0425, 0.7244, 0.6447], ["Mg", 0.0485, 0.3764, 0.6016], ["N", 0.7671, 0.6041, 0.9433], ["O", 0.1052, 0.112, 0.9756], ["O", 0.2163, 0.602, 0.771], ["O", 0.6194, 0.1598, 0.4554], ["O", 0.8746, 0.8779, 0.4781], ["Mg", 0.1301, 0.9463, 0.5677], ["O", 0.9177, 0.3157, 0.8271], ["O", 0.0112, 0.6693, 0.9528], ["O", 0.1507, 0.9675, 0.8978], ["O", 0.4275, 0.3281, 0.6488], ["Mg", 0.2753, 0.5957, 0.7071], ["O", 0.6573, 0.0314, 0.8847], ["O", 0.5267, 0.5339, 0.6852], ["O", 0.3735, 0.4338, 0.8913], ["O", 0.1168, 0.9228, 0.496], ["O", 0.4109, 0.0032, 0.8957], ["O", 0.4552, 0.847, 0.6518], ["Ti", 0.8823, 0.0895, 0.5692], ["O", 0.6812, 0.6236, 0.4707], ["O", 0.7869, 0.6852, 0.6104], ["Mg", 0.693, 0.1684, 0.9165], ["Mg", 0.0111, 0.7956, 0.5027], ["O", 0.3074, 0.6517, 0.6487], ["N", 0.3355, 0.7821, 0.5033], ["O", 0.8574, 0.0459, 0.8387], ["O", 0.8274, 0.4299, 0.7519], ["O", 0.7616, 0.2622, 0.6989], ["O", 0.9382, 0.472, 0.8937], ["Mg", 0.8523, 0.514, 0.6092], ["O", 0.5841, 0.51, 0.9043], ["Ti", 0.8702, 0.7251, 0.9411], ["O", 0.7424, 0.0307, 0.546], ["Mg", 0.9599, 0.3326, 0.7642], ["O", 0.5997, 0.9396, 0.7984], ["Mg", 0.6899, 0.341, 0.746], ["O", 0.2871, 0.5684, 0.554], ["Mg", 0.9151, 0.729, 0.844], ["Mg", 0.9625, 0.7475, 0.5914], ["Mg", 0.3587, 0.426, 0.5265], ["O", 0.8189, 0.8313, 0.8104], ["Mg", 0.9208, 0.3113, 0.9088], ["O", 0.0347, 0.0847, 0.5565], ["Mg", 0.1534, 0.5838, 0.6261], ["O", 0.297, 0.2674, 0.5063], ["O", 0.7601, 0.3021, 0.8929], ["Mg", 0.764, 0.4804, 0.8932], ["N", 0.0788, 0.179, 0.4787], ["O", 0.7107, 0.4827, 0.8348], ["Mg", 0.7922, 0.554, 0.7889], ["O", 0.2855, 0.4219, 0.7205], ["N", 0.4607, 0.0069, 0.4936], ["O", 0.1149, 0.5463, 0.6896], ["O", 0.5238, 0.2414, 0.8973], ["Ti", 0.5573, 0.5927, 0.7358], ["O", 0.3431, 0.3723, 0.8045]]}, "structure_after_r2scan": {"lattice_angstrom": [[11.81, 0.0, 0.0], [0.0, 11.81, 0.0], [0.0, 0.0, 33.459]], "sites_fractional": [["In", 0.9939, 0.9983, 0.4561], ["In", 0.2066, 0.2357, 0.4483], ["In", 0.0102, 0.5213, 0.4443], ["In", 0.2296, 0.7314, 0.4459], ["In", 0.484, 0.0152, 0.4335], ["In", 0.7341, 0.2459, 0.4337], ["In", 0.5226, 0.5296, 0.4425], ["In", 0.7518, 0.7522, 0.4445], ["P", 0.1214, 0.3824, 0.4009], ["P", 0.349, 0.1401, 0.3962], ["P", 0.1206, 0.878, 0.402], ["P", 0.3732, 0.6297, 0.4], ["P", 0.619, 0.3859, 0.3935], ["P", 0.8779, 0.1184, 0.4014], ["P", 0.6206, 0.8754, 0.3994], ["P", 0.8763, 0.6307, 0.3982], ["In", 0.9985, 0.2494, 0.3553], ["In", 0.2434, 0.9946, 0.3537], ["In", 0.0038, 0.7546, 0.3541], ["In", 0.2529, 0.4999, 0.3545], ["In", 0.4949, 0.2509, 0.3532], ["In", 0.7497, 0.999, 0.3547], ["In", 0.4992, 0.751, 0.3537], ["In", 0.7544, 0.5042, 0.3526], ["P", 0.125, 0.125, 0.3088], ["P", 0.375, 0.375, 0.3088], ["P", 0.125, 0.625, 0.3088], ["P", 0.375, 0.875, 0.3088], ["P", 0.625, 0.125, 0.3088], ["P", 0.875, 0.375, 0.3088], ["P", 0.625, 0.625, 0.3088], ["P", 0.875, 0.875, 0.3088], ["In", 0.0, 0.0, 0.2647], ["In", 0.25, 0.25, 0.2647], ["In", 0.0, 0.5, 0.2647], ["In", 0.25, 0.75, 0.2647], ["In", 0.5, 0.0, 0.2647], ["In", 0.75, 0.25, 0.2647], ["In", 0.5, 0.5, 0.2647], ["In", 0.75, 0.75, 0.2647], ["P", 0.125, 0.375, 0.2206], ["P", 0.375, 0.125, 0.2206], ["P", 0.125, 0.875, 0.2206], ["P", 0.375, 0.625, 0.2206], ["P", 0.625, 0.375, 0.2206], ["P", 0.875, 0.125, 0.2206], ["P", 0.625, 0.875, 0.2206], ["P", 0.875, 0.625, 0.2206], ["In", 0.0, 0.25, 0.1765], ["In", 0.25, 0.0, 0.1765], ["In", 0.0, 0.75, 0.1765], ["In", 0.25, 0.5, 0.1765], ["In", 0.5, 0.25, 0.1765], ["In", 0.75, 0.0, 0.1765], ["In", 0.5, 0.75, 0.1765], ["In", 0.75, 0.5, 0.1765], ["P", 0.125, 0.125, 0.1324], ["P", 0.375, 0.375, 0.1324], ["P", 0.125, 0.625, 0.1324], ["P", 0.375, 0.875, 0.1324], ["P", 0.625, 0.125, 0.1324], ["P", 0.875, 0.375, 0.1324], ["P", 0.625, 0.625, 0.1324], ["P", 0.875, 0.875, 0.1324], ["In", 0.997, 0.9993, 0.0891], ["In", 0.2509, 0.252, 0.0889], ["In", 0.0087, 0.4921, 0.0883], ["In", 0.2566, 0.7411, 0.0874], ["In", 0.5037, 0.9977, 0.0879], ["In", 0.7512, 0.2488, 0.0871], ["In", 0.5083, 0.4974, 0.0838], ["In", 0.7468, 0.7487, 0.0858], ["P", 0.1385, 0.3742, 0.0406], ["P", 0.374, 0.1261, 0.0452], ["P", 0.1241, 0.8708, 0.0465], ["P", 0.3802, 0.6237, 0.0375], ["P", 0.6419, 0.3722, 0.037], ["P", 0.8704, 0.116, 0.0437], ["P", 0.6257, 0.8812, 0.0405], ["P", 0.8716, 0.6038, 0.0463], ["In", 0.0057, 0.2388, 0.0043], ["In", 0.2277, 0.0186, 0.0051], ["In", 0.9946, 0.7415, 0.0097], ["In", 0.2818, 0.4737, 0.9916], ["In", 0.5178, 0.225, 0.0011], ["In", 0.7627, 0.9924, 0.9915], ["In", 0.4626, 0.7955, 0.9984], ["In", 0.7947, 0.4746, 0.9883], ["O", 0.4254, 0.3625, 0.97], ["O", 0.9801, 0.7164, 0.7323], ["O", 0.3815, 0.6012, 0.8373], ["Mg", 0.4674, 0.8428, 0.5228], ["Mg", 0.5974, 0.0673, 0.5074], ["O", 0.4455, 0.4225, 0.4821], ["O", 0.6046, 0.7095, 0.6902], ["Mg", 0.421, 0.3716, 0.7037], ["Mg", 0.2356, 0.2619, 0.6249], ["Ti", 0.5265, 0.8312, 0.6039], ["Ti", 0.212, 0.4316, 0.7743], ["Mg", 0.1404, 0.0958, 0.8682], ["Mg", 0.8164, 0.9366, 0.6425], ["Mg", 0.5349, 0.9605, 0.9262], ["N", 0.6461, 0.19, 0.7883], ["O", 0.5337, 0.2053, 0.5335], ["Mg", 0.0649, 0.0851, 0.7556], ["O", 0.8634, 0.3398, 0.632], ["Mg", 0.771, 0.117, 0.7376], ["O", 0.8488, 0.8236, 0.9829], ["Ti", 0.2004, 0.6756, 0.5278], ["Mg", 0.2408, 0.3539, 0.8579], ["Mg", 0.9326, 0.9087, 0.8061], ["Mg", 0.1301, 0.0214, 0.662], ["Mg", 0.2486, 0.8056, 0.6493], ["Mg", 0.1159, 0.3674, 0.6875], ["Mg", 0.4544, 0.6661, 0.6625], ["O", 0.9151, 0.5805, 0.8112], ["Mg", 0.6626, 0.049, 0.828], ["O", 0.8431, 0.7888, 0.8949], ["O", 0.6067, 0.2208, 0.6069], ["Mg", 0.7353, 0.2343, 0.641], ["O", 0.9799, 0.2924, 0.7058], ["Mg", 0.6054, 0.6683, 0.9174], ["O", 0.3111, 0.8276, 0.8161], ["O", 0.9114, 0.1482, 0.7693], ["O", 0.7017, 0.3357, 0.4879], ["Mg", 0.1691, 0.8282, 0.854], ["O", 0.9061, 0.342, 0.9675], ["O", 0.1438, 0.863, 0.6927], ["Ti", 0.9985, 0.8662, 0.7066], ["Mg", 0.2631, 0.9357, 0.4989], ["Mg", 0.6927, 0.8149, 0.7288], ["Mg", 0.4089, 0.755, 0.8597], ["Mg", 0.6299, 0.6202, 0.5706], ["Mg", 0.3227, 0.6756, 0.7896], ["N", 0.4636, 0.9453, 0.5766], ["O", 0.841, 0.0347, 0.9375], ["Mg", 0.5382, 0.288, 0.4827], ["Mg", 0.9544, 0.1753, 0.6621], ["Mg", 0.9748, 0.5594, 0.5331], ["O", 0.2655, 0.1955, 0.8749], ["Mg", 0.039, 0.6632, 0.7841], ["O", 0.6622, 0.9824, 0.72], ["Ti", 0.4017, 0.1286, 0.8715], ["N", 0.8224, 0.5544, 0.6762], ["N", 0.5839, 0.7218, 0.8587], ["Ti", 0.7383, 0.6794, 0.6622], ["O", 0.0755, 0.0827, 0.8154], ["O", 0.4312, 0.4096, 0.576], ["O", 0.5406, 0.8016, 0.9436], ["Mg", 0.5579, 0.0628, 0.7571], ["O", 0.917, 0.4505, 0.4932], ["Mg", 0.7924, 0.9483, 0.8899], ["O", 0.0957, 0.7516, 0.56], ["Mg", 0.9867, 0.4495, 0.8384], ["Mg", 0.4544, 0.2687, 0.7875], ["Mg", 0.402, 0.9478, 0.7961], ["O", 0.9796, 0.5249, 0.5895], ["O", 0.4193, 0.9829, 0.7378], ["Mg", 0.7669, 0.8371, 0.5424], ["O", 0.0322, 0.7855, 0.8261], ["Mg", 0.9345, 0.2895, 0.5107], ["Mg", 0.5177, 0.9436, 0.6805], ["O", 0.3451, 0.1833, 0.5881], ["O", 0.8193, 0.0999, 0.6218], ["O", 0.3346, 0.9054, 0.9756], ["O", 0.0766, 0.3774, 0.7856], ["O", 0.7114, 0.4702, 0.56], ["O", 0.9579, 0.9984, 0.6758], ["Ti", 0.3454, 0.0981, 0.7113], ["Mg", 0.6801, 0.2991, 0.5497], ["Mg", 0.3637, 0.5504, 0.5995], ["Mg", 0.7227, 0.3061, 0.8316], ["N", 0.0975, 0.6355, 0.484], ["Mg", 0.2701, 0.5749, 0.8865], ["O", 0.8266, 0.2113, 0.5469], ["Mg", 0.0086, 0.0437, 0.9298], ["O", 0.1057, 0.1756, 0.6402], ["Mg", 0.75, 0.4918, 0.5012], ["O", 0.2715, 0.7473, 0.893], ["Mg", 0.2742, 0.8898, 0.922], ["O", 0.4218, 0.1093, 0.818], ["Mg", 0.6063, 0.0499, 0.5922], ["Mg", 0.0538, 0.5209, 0.9191], ["O", 0.0624, 0.293, 0.5504], ["O", 0.6078, 0.7778, 0.5495], ["Ti", 0.9635, 0.6277, 0.6875], ["O", 0.2055, 0.5283, 0.9425], ["O", 0.8739, 0.6933, 0.5337], ["O", 0.6012, 0.0973, 0.9661], ["O", 0.4327, 0.2149, 0.7317], ["O", 0.5261, 0.425, 0.7546], ["Ti", 0.1223, 0.1621, 0.5303], ["Mg", 0.3306, 0.0177, 0.6054], ["O", 0.3906, 0.6438, 0.736], ["O", 0.821, 0.8015, 0.6834], ["Mg", 0.5416, 0.5534, 0.8431], ["O", 0.1542, 0.4021, 0.6303], ["N", 0.6359, 0.6683, 0.7694], ["Mg", 0.8418, 0.3838, 0.6933], ["O", 0.8753, 0.893, 0.5863], ["O", 0.1365, 0.4831, 0.8644], ["O", 0.9927, 0.9352, 0.7535], ["Ti", 0.6401, 0.78, 0.8121], ["O", 0.23, 0.0437, 0.542], ["Ti", 0.9374, 0.1497, 0.8286], ["O", 0.4928, 0.6571, 0.6035], ["O", 0.3895, 0.0592, 0.6618], ["Mg", 0.3778, 0.1296, 0.531], ["O", 0.1944, 0.9327, 0.6167], ["Ti", 0.4582, 0.2812, 0.6036], ["O", 0.1925, 0.0974, 0.7174], ["O", 0.6352, 0.9228, 0.6321], ["O", 0.995, 0.167, 0.8857], ["Ti", 0.4716, 0.3793, 0.9165], ["O", 0.011, 0.7044, 0.6439], ["Mg", 0.0152, 0.3574, 0.6016], ["N", 0.7502, 0.593, 0.9427], ["O", 0.0975, 0.1061, 0.9751], ["O", 0.1885, 0.5908, 0.7706], ["O", 0.6004, 0.1451, 0.4545], ["O", 0.8564, 0.8664, 0.477], ["Mg", 0.1054, 0.9286, 0.566], ["O", 0.8942, 0.2999, 0.8269], ["O", 0.9947, 0.6572, 0.952], ["O", 0.133, 0.955, 0.8978], ["O", 0.3887, 0.3097, 0.6501], ["Mg", 0.2434, 0.5817, 0.7076], ["O", 0.6417, 0.0197, 0.8853], ["O", 0.4988, 0.5146, 0.6839], ["O", 0.3537, 0.4226, 0.8913], ["O", 0.0942, 0.905, 0.4967], ["O", 0.3932, 0.9913, 0.8955], ["O", 0.423, 0.8279, 0.6509], ["Ti", 0.8539, 0.0698, 0.5686], ["O", 0.6635, 0.6098, 0.47], ["O", 0.7553, 0.6654, 0.6083], ["Mg", 0.6641, 0.1618, 0.9151], ["Mg", 0.9868, 0.7796, 0.5023], ["O", 0.2752, 0.6321, 0.6484], ["N", 0.3113, 0.7666, 0.5037], ["O", 0.8404, 0.029, 0.8385], ["O", 0.7991, 0.4115, 0.7519], ["O", 0.7337, 0.2418, 0.6987], ["O", 0.9166, 0.4595, 0.8928], ["Mg", 0.8206, 0.4955, 0.6081], ["O", 0.5635, 0.4991, 0.9047], ["Ti", 0.8526, 0.7141, 0.9422], ["O", 0.7141, 0.0111, 0.5458], ["Mg", 0.9329, 0.3161, 0.7635], ["O", 0.5724, 0.9252, 0.7996], ["Mg", 0.6615, 0.3218, 0.746], ["O", 0.2597, 0.5495, 0.5522], ["Mg", 0.8896, 0.7125, 0.8452], ["Mg", 0.9335, 0.7281, 0.5905], ["Mg", 0.3368, 0.4097, 0.5258], ["O", 0.7928, 0.8149, 0.8123], ["Mg", 0.9005, 0.2982, 0.9079], ["O", 0.0064, 0.0654, 0.555], ["Mg", 0.1185, 0.5652, 0.6272], ["O", 0.273, 0.2541, 0.507], ["O", 0.7389, 0.292, 0.8933], ["Mg", 0.7429, 0.4682, 0.8923], ["N", 0.0574, 0.1643, 0.4786], ["O", 0.685, 0.4681, 0.8343], ["Mg", 0.7656, 0.539, 0.7878], ["O", 0.2562, 0.41, 0.7213], ["N", 0.4364, 0.9917, 0.4924], ["O", 0.0818, 0.533, 0.6907], ["O", 0.5035, 0.2307, 0.8964], ["Ti", 0.5315, 0.5768, 0.7342], ["O", 0.3145, 0.355, 0.8046]]}, "definitions": "The barrier for holes is the channel's valence edge less the insulator's, and that for electrons is the insulator's conduction edge less the channel's. By our own rule, the glass's valence edge passes over one filled level for every 20 anions, which in oxides usually puts it 0.2 to 0.7 eV under the highest, and with nitrogen can put it further. Its conduction edge passes over up to as many empty levels that are spread over fewer than ten atoms.", "run_times": ["r²SCAN and HSE06 on the channel's crystal in our DFT code (8 atoms): 28 s on 16 vCPUs (AMD EPYC).", "melt, quench and vibrations of the glass with PET-MAD, 6 runs (118 atoms): 1,181 to 2,520 s each on 4 vCPUs (AMD EPYC, Intel Xeon).", "r²SCAN relaxation of the glass in our DFT code, 6 runs (118 atoms): 210 to 645 s each on 16 vCPUs (AMD EPYC, Intel Xeon).", "levels of the glass in our DFT code, once with HSE06 and twice with dielectric-dependent PBE0, 6 runs (118 atoms): 359 to 879 s each on 16 vCPUs (AMD EPYC, Intel Xeon).", "melt and quench of the insulator on the channel with PET-MAD, 10 runs (271 atoms): 895 to 1,420 s each on 16 vCPUs (AMD EPYC, Intel Xeon).", "r²SCAN relaxation of the stack in our DFT code, 10 runs (271 atoms): 214 to 830 s each on 16 vCPUs (AMD EPYC, Intel Xeon)."]}